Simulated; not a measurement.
{"formula": "SrAgF6", "space_group": "P-1", "property": "dielectric response", "method": {"name": "r²SCAN finite displacements for the vibrations and the Born charges, by forces and Berry phases, and HSE06 perturbation theory for the electronic permittivity, at 0 K, in its magnetic order", "program": "dft", "known_error": "In our tests of this method on magnetic insulators in which HSE06 gave a value, most of them with a U, the electronic permittivity was typically 5% from the measured one (12 crystals, whose mean errors reached 10%), and the static one typically 7% (15, many measured at room temperature, whose mean errors reached 21%), but no tested crystal had a moment on a 4d or 5d metal."}, "notes": ["Perturbation theory here doesn't take r²SCAN with spin, so the electronic permittivity is HSE06's, on the same structure.", "The indices and the reflectance, at normal incidence, hold well below the gap and above the vibrations, and the polarisability is by Clausius and Mossotti's relation. A single permittivity is a mean over directions, and the single index and the reflectance follow from the mean electronic permittivity. The principal indices are listed lowest first, and the birefringence is their spread.", "Tensors have x along a and y in the plane of a and b, and a Born tensor is that of the atom at its site's listed position, with a row for each direction of the field. An element's sites are numbered in the structure's order.", "The listed frequencies are harmonic, at Γ and transverse, with each degenerate set given once. Stability away from Γ wasn't calculated.", "The remaining notes are on the crystal's structure and ground state.", "r²SCAN can choose the wrong magnetic order, or give one to a crystal that really has none."], "caution": "Some of these results are doubtful; see the notes after them.", "values": {"static_permittivity": 10.5, "electronic_permittivity": 3.73, "ionic_permittivity": 6.78, "refractive_index": 1.93, "principal_refractive_indices": [1.732, 1.796, 2.23], "birefringence": 0.498, "reflectance_below_the_gap": 0.101, "electronic_polarisability_Å3_per_formula_unit": 11.9, "static_permittivity_tensor": [[8.45, 1.15, 0.98], [1.15, 11.5, 0.9], [0.98, 0.9, 11.6]], "electronic_permittivity_tensor": [[3.24, 0.2, 0.12], [0.2, 3.97, 0.97], [0.12, 0.97, 3.99]], "born_charges_e": [{"site": "Ag", "mean": 2.72, "tensor": [[2.65, 0, -0.34], [-0.4, 2.68, -0.02], [-0.1, 0.32, 2.83]]}, {"site": "Sr", "mean": 2.87, "tensor": [[2.83, -0.21, 0.17], [0.06, 2.8, 0.45], [-0.14, 0.14, 2.99]]}, {"site": "F1", "mean": -0.82, "tensor": [[-1.0, 0.61, -0.19], [0.55, -0.96, 0.27], [-0.14, 0.1, -0.51]]}, {"site": "F2", "mean": -0.84, "tensor": [[-0.72, -0.24, 0.49], [-0.12, -0.57, 0.17], [0.58, 0.19, -1.23]]}, {"site": "F3", "mean": -1.13, "tensor": [[-1.02, -0.27, -0.21], [-0.26, -1.2, -0.65], [-0.32, -0.51, -1.16]]}], "infrared_active_frequencies_cm-1": [84, 100, 133, 185, 209, 225, 258, 268, 292, 405, 565, 575], "permittivity_that_each_adds": [2.26, 1.87, 1.39, 0.13, 0.24, 0.02, 0.06, 0.04, 0.05, 0.39, 0.17, 0.16], "other_optical_frequencies_cm-1": [111, 138, 184, 230, 240, 261, 382, 386, 519], "highest_polar_longitudinal_frequency_cm-1": 621}, "structure": {"cell": {"a": 4.518, "b": 6.111, "c": 4.838, "alpha": 101.15, "beta": 82.37, "gamma": 127.31}, "sites": [["Ag", "1a", 0, 0, 0], ["Sr", "1g", 0, 0.5, 0.5], ["F", "2i", 0.1124, 0.7556, 0.0603], ["F", "2i", 0.2889, 1.0472, 0.6554], ["F", "2i", 0.4157, 0.3576, 0.2543]], "relaxed_in": "r²SCAN", "starting_structure": "a calculated one from the Alexandria database"}, "ground_state": {"method": "r²SCAN", "program": "dft", "energy_above_hull_meV_per_atom": 0, "magnetic_order": "antiferromagnetic"}, "notes_on_the_results": {"notes": ["Of the 6.78 that the ions add to the mean permittivity, 2.26 comes from the vibration at 84 cm⁻¹ (kinetic energy 71% Sr, 16% Ag and 13% F), 1.87 from that at 100 cm⁻¹ (69% Sr, 16% Ag and 15% F) and 1.39 from that at 133 cm⁻¹ (68% Sr, 19% F and 13% Ag). The polar vibrations' mean frequency, weighted by what each adds and taken over inverse squares, is 106 cm⁻¹.", "The lowest optical vibration's kinetic energy is 71% Sr, 16% Ag and 13% F, and the highest one's 72% F and 28% Ag.", "Where the gap without exact exchange is narrow or closed, as it is here, HSE06's electronic permittivity can be far off.", "The structure's symmetry forbids piezoelectricity.", "For comparison, the crystal was relaxed again and calculated wholly in PBEsol, with a U of 5 eV on Ag. Its volume there is 7.6% larger. Its gap on the k-mesh is then 0.67 eV. That gives a mean electronic permittivity of 9.44 and a static one of 15.0, with the lowest vibration at 56 cm⁻¹. That relaxation, and any run in PBEsol with phonons or Berry phases, count in this record's times, but not in its values.", "The remaining notes are on the crystal's structure and ground state.", "The crystal's relaxation moved far from the starting structure.", "Without a U, the gap in r²SCAN of a compound with moments on an open d shell can be several times too narrow."]}, "run_times": {"this_property": ["r²SCAN finite-difference Γ-point phonons with their ground state (16 atoms, 192 k-points, spin-polarised): 12 min on 16 vCPUs (Intel Xeon).", "r²SCAN single point with Berry-phase polarisation, 25 runs (16 atoms, 288 k-points, spin-polarised): 14 to 88 s each on 16 vCPUs, summing to 17 min.", "HSE06 single point (16 atoms, 45 k-points, spin-polarised): 40 s on 16 vCPUs (AMD EPYC).", "HSE06 DFPT permittivity and Born charges with their ground state (16 atoms, 45 k-points, further k-points of its own for the field's response, spin-polarised): 7.3 min on 32 vCPUs (AMD EPYC).", "PBEsol+U single point, 4 runs (16 atoms, spin-polarised): from 6 s (24 k-points, light settings) to 14 s (48 k-points) on 4 vCPUs, summing to 35 s.", "PBEsol+U single point (16 atoms, 192 k-points, spin-polarised): 38 s on 16 vCPUs (Intel Xeon).", "PBEsol+U search for the lowest filling of the orbitals, 2 runs (16 atoms, 12 k-points, spin-polarised, light settings): 5 to 8 s each on 4 vCPUs.", "PBEsol+U relaxation, 3 runs (16 atoms, spin-polarised): from 18 s (180 k-points, 2 steps) to 24 s (96 k-points, 10 steps) on 16 vCPUs (AMD EPYC), summing to 65 s.", "PBEsol+U single point with band energies, 4 runs (16 atoms, 180 k-points, spin-polarised): from 8 s (bands at 15 k-points) to 26 s (bands at 303 k-points) on 16 vCPUs, summing to 77 s.", "PBEsol+U DFPT Γ-point phonons, permittivity and Born charges with their ground state (16 atoms, 180 k-points, 960-point k-mesh for the field's response in a reduced basis, spin-polarised): 16 min on 32 vCPUs (Intel Xeon).", "Together these used 21 vCPU-hours."]}}